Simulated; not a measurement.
{"formula": "MgGa2Al2", "space_group": "I4/mmm", "property": "optical response and colour of a metal", "method": {"name": "r²SCAN", "program": "dft", "known_error": "In our tests on 21 metals, its reflectance near 633 nm missed the measured one by 4 percentage points in the median, but by 19 to 28 in copper, TiN and AuAl₂, and in an earlier test by 38 in VN."}, "notes": ["The spectrum is that of independent particles, without local fields or spin–orbit coupling. The free electrons' damping isn't calculated, but taken as 0.1 eV. The transitions between bands are smeared by 0.1 eV, and their lifetimes, which would smooth peaks and dips, are left out.", "A reflectance is a flat surface's at normal incidence, and the colour is that of its mirror reflection in daylight. They and ε are means over polarisations. The film is free-standing and has that mean ε, and the sunlight is AM1.5G. The sphere is far smaller than the wavelength, and a value for a range is a mean over photon energy.", "The lowest plasmon is taken as the first energy at which ε₁ rises through zero with an ε₂ under 2, or under 5 if that zero is sharp. The strongest peak of energy loss can lie far higher. Over 8 eV ε₁ often grazes zero, so the plasmon can be many eV wide, and another zero could have counted. Its energy hasn't been tested against measurement."], "values": {"unscreened_plasma_energy_of_free_electrons_eV": 6.49, "least_unscreened_plasma_energy_over_polarisations_eV": 4.93, "polarisation_of_plasmon_and_onset": "across c", "lowest_plasmon_eV": 14.14, "interband_onset_eV": null, "reflectance_percent": {"450 nm": 75, "550 nm": 70, "633 nm": 56, "650 nm": 52}, "permittivity_at_633_nm": {"ε1": 41, "ε2": 23}, "interband_ε2": {"0.5 eV": 26, "0.75 eV": 28, "1 eV": 20, "1.25 eV": 8.3, "1.5 eV": 8.0, "2 eV": 29, "3 eV": 27, "5 eV": 3.6}, "colour_CIELAB": {"L*": 86, "a*": -6, "b*": -5, "C*": 8}, "sunlight_absorbed_by_an_opaque_piece_percent": 35, "daylight_through_a_10_nm_film_percent": 5, "width_of_hyperbolic_range_eV": 0.0, "absorption_of_a_small_sphere_in_water_um2_per_um3": {"400 to 700 nm": 4.7, "700 to 1350 nm": 6.3}, "mean_interband_ε2_from_800_to_2500_nm": 18}, "structure": {"cell": {"a": 4.104, "c": 11.031}, "sites": [["Mg", "2a", 0, 0, 0], ["Ga", "4e", 0, 0, 0.3915], ["Al", "4d", 0, 0.5, 0.25]], "relaxed_in": "r²SCAN", "starting_structure": "a calculated one from the Alexandria database"}, "ground_state": {"method": "r²SCAN", "program": "dft", "energy_above_hull_meV_per_atom": 58, "magnetic_order": "none"}, "notes_on_the_results": {"notes": ["The free electrons' plasma energy is 6.49 eV (7.1 across c and 4.9 along c). The plasmon is given for light polarised across c, where the crystal conducts best. That polarisation's ε₁ first rises through zero at 1.50 eV, but with an ε₂ of 8.1 that is too damped to count as a plasmon. The lowest zero that is sharp, or has little loss, is the plasmon at 14.14 eV.", "Up to 8 eV, the mean ε₂ of the transitions between bands has a local peak of 74 at 2.3 eV. For light polarised across c, the ε₂ of the transitions between bands is already over 1 at 0.3 eV, the lowest energy that is looked at, so no onset is given. A clear window, in which it stays under 1 just above the plasmon, is looked for only where the plasmon lies under 5 eV.", "At 633 nm, by axis, ε is 32 + 17i across c and 58 + 35i along c. Depending on the polarisation, it reflects 52% across c and 63% along c, a contrast of 10 points by the unrounded values.", "Between 0.5 and 5 eV, a small sphere of it in water absorbs with its most prominent peak at 1.43 eV, where its cross-section for each volume is 14 μm² per μm³ and ε is −3.9 + 7.8i for the polarisation that absorbs most. By 5 eV that cross-section has risen further, to 45. The sphere's plasmon needs ε₁ near −3.5 and a small ε₂.", "From 1.22 eV to 1.49 eV, ε₁ is negative for one polarisation and positive for another. But to count as hyperbolic it has to be larger in size than ε₂ in both, and no such range is 0.05 eV wide. Within that stretch it comes nearest at 1.37 eV, where ε is −7.9 + 7.6i across c and 11 + 12i along c."]}, "run_times": {"this_property": ["r²SCAN single point with independent-particle optics (5 atoms, 800 k-points, 400-point k-mesh for the optics, 51 bands, k·p interpolation between the k-points): 34 s on 4 vCPUs (AMD EPYC)."]}}